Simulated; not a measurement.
{"formula": "C16H13FN2O2", "space_group": "P-1", "property": "relaxed structure and formation energy", "method": {"name": "r²SCAN+rVV10", "program": "dft", "known_error": "On molecular and organic crystals with hydrogen in our tests, none with a Hubbard U, it put 14 formation energies 0.1 eV per atom below their measured enthalpies, and made volumes 5% too small, on average. Its competing phases and elements may have used any of our builds. Put on one zero, their energies agreed within 0.13 meV per atom in nine of ten, but about one magnetic run in fifty ended in another state."}, "notes": ["The hull is built from a list of measured and predicted phases of these elements, in the same method. Most of those were relaxed by a learned potential and then loosely by DFT, which in a few left the potential's cell as it was.", "The formation energy leaves out zero-point energy, which matters with so much hydrogen, and in our tests those of compounds rich in N–H bonds lay 0.06 to 0.19 eV per atom below their measured enthalpies.", "The cohesive energy is relative to free atoms, and not to free molecules.", "An organic compound can lie far above the hull and still keep, since its bonds change only over high barriers.", "The groups are judged by their atoms' distances, and leave out bonds to metals.", "A label such as C1 counts that element's sites, in the structure's order.", "The formation energy is relative to graphite, H₂ molecules, O₂ molecules, N₂ molecules and F₂ molecules.", "Our list of phases has no other structure of this formula, so none was compared.", "In a crystal of molecules, the gap in r²SCAN+rVV10 was typically 35 to 45% narrower than by G₀W₀ in our tests."], "values": {"formation_energy_eV_per_atom": -0.162, "energy_above_hull_meV_per_atom": 260, "cohesive_energy_eV_per_atom": 5.16, "band_gap_eV": 2.61, "gap_is_direct": false, "least_direct_gap_eV": 2.66, "density_g_per_cm3": 1.45, "volume_Å3_per_atom": 9.57, "magnetic_order": "none", "covalent_groups_of_non_metals_per_formula_unit": {"C16H13FN2O2": 1}, "dimensions_of_bonding": 0, "is_polar": false, "nearest_neighbours_Å": {"H–N": 1.02, "C–H": 1.08, "C–N": 1.16, "C–O": 1.23, "C–C": 1.35, "C–F": 1.35}, "neighbours": {"C1, C2, C4 and C7": "1 H at 1.08 Å and 2 C at 1.38 to 1.39 Å (C–C–C 118 to 121°)", "C3": "1 N at 1.16 Å and 1 C at 1.39 Å (N–C–C 178°)", "C5, C8 and C14": "3 C at 1.35 to 1.52 Å", "C6": "1 F at 1.35 Å and 2 C at 1.38 Å", "C9": "1 H at 1.09 Å and 3 C (1 at 1.50, 1 at 1.51 and 1 at 1.52 Å)", "C10": "1 N at 1.33 Å, 1 O at 1.37 Å and 1 C at 1.37 Å", "C11, C12 and C13": "2 H at 1.09 to 1.10 Å (105 to 107° apart) and 2 C at 1.48 to 1.53 Å (C–C–C 111 to 113°)", "C15 and C16": "1 O at 1.23 to 1.37 Å and 2 C at 1.35 to 1.50 Å", "H1, H2, H3, H4, H6, H7, H8, H9, H10, H11 and H13": "1 C at 1.08 to 1.10 Å", "H5": "1 N at 1.02 Å, facing 1 N at 1.97 Å (N–H···N 174°)", "H12": "1 N at 1.02 Å, facing 1 O at 1.91 Å (N–H···O 138°)", "O1": "1 C at 1.23 Å", "O2": "2 C at 1.37 Å (119° apart)", "N1": "1 C at 1.16 Å", "N2": "2 H at 1.02 Å (116° apart) and 1 C at 1.33 Å", "F": "1 C at 1.35 Å"}, "lowest_mixture_of_other_formulas": [{"formula": "C", "share_of_atoms": 0.456}, {"formula": "NH3·H2O", "space_group": "Pbca", "share_of_atoms": 0.206, "formation_energy_eV_per_atom": -0.675}, {"formula": "NH4F", "space_group": "P-43m", "share_of_atoms": 0.176, "formation_energy_eV_per_atom": -0.962, "structure_is_from": "our own calculations"}, {"formula": "H2O", "space_group": "R-3", "share_of_atoms": 0.088, "formation_energy_eV_per_atom": -1.067, "structure_is_from": "the Materials Project"}, {"formula": "CH4", "space_group": "I-43m", "share_of_atoms": 0.073, "formation_energy_eV_per_atom": -0.258, "structure_is_from": "the Materials Project"}], "energy_above_that_mixture_meV_per_atom": 260}, "structure": {"cell": {"a": 8.599, "b": 8.771, "c": 9.615, "alpha": 71.21, "beta": 74.67, "gamma": 75.36}, "sites": [["C", "2i", 0.0119, 0.0471, 0.2211], ["C", "2i", 0.0266, 0.284, 0.9456], ["C", "2i", 0.0887, 0.6613, 0.5442], ["C", "2i", 0.0962, 0.691, 0.9328], ["C", "2i", 0.1049, 0.8094, 0.7948], ["C", "2i", 0.134, 0.0267, 0.0983], ["C", "2i", 0.1448, 0.1412, 0.9602], ["C", "2i", 0.2201, 0.6397, 0.612], ["C", "2i", 0.2391, 0.7801, 0.6616], ["C", "2i", 0.3202, 0.4888, 0.6419], ["C", "2i", 0.3146, 0.3252, 0.1677], ["C", "2i", 0.3444, 0.4577, 0.2236], ["C", "2i", 0.3549, 0.1562, 0.2745], ["C", "2i", 0.4062, 0.7435, 0.6982], ["C", "2i", 0.4752, 0.8798, 0.6954], ["C", "2i", 0.497, 0.5909, 0.7257], ["H", "2i", 0.0066, 0.9508, 0.3256], ["H", "2i", 0.0307, 0.3757, 0.8381], ["H", "2i", 0.1863, 0.5782, 0.9448], ["H", "2i", 0.187, 0.3492, 0.1561], ["H", "2i", 0.2067, 0.3496, 0.5789], ["H", "2i", 0.2401, 0.1166, 0.8668], ["H", "2i", 0.2302, 0.8931, 0.57], ["H", "2i", 0.2458, 0.4817, 0.3173], ["H", "2i", 0.2703, 0.1493, 0.3833], ["H", "2i", 0.344, 0.5752, 0.1373], ["H", "2i", 0.3425, 0.0584, 0.2337], ["H", "2i", 0.3867, 0.2477, 0.64], ["H", "2i", 0.3913, 0.3276, 0.0562], ["O", "2i", 0.3984, 0.0211, 0.6619], ["O", "2i", 0.4506, 0.4613, 0.7085], ["N", "2i", 0.0224, 0.3166, 0.512], ["N", "2i", 0.3079, 0.3552, 0.612], ["F", "2i", 0.2485, 0.8874, 0.115]], "relaxed_in": "r²SCAN+rVV10", "before_relaxation": {"source": "a measured one from the Crystallography Open Database", "space_group": "P-1", "cell": {"a": 8.781, "b": 8.791, "c": 10.017, "alpha": 72.05, "beta": 74.4, "gamma": 75.38}, "sites": [["C", "2i", 0.0117, 0.0464, 0.2248], ["C", "2i", 0.0288, 0.2717, 0.9635], ["C", "2i", 0.0868, 0.6625, 0.5496], ["C", "2i", 0.092, 0.7013, 0.9221], ["C", "2i", 0.1027, 0.8132, 0.7902], ["C", "2i", 0.1321, 0.0243, 0.1079], ["C", "2i", 0.1434, 0.1323, 0.9785], ["C", "2i", 0.2163, 0.6398, 0.6164], ["C", "2i", 0.2359, 0.7804, 0.6638], ["C", "2i", 0.3108, 0.4914, 0.6442], ["C", "2i", 0.3299, 0.3322, 0.17], ["C", "2i", 0.3575, 0.4597, 0.2293], ["C", "2i", 0.3679, 0.1635, 0.2672], ["C", "2i", 0.3995, 0.7417, 0.6985], ["C", "2i", 0.4688, 0.8754, 0.7006], ["C", "2i", 0.4868, 0.5913, 0.7238], ["H", "2i", 0.0078, 0.9681, 0.3122], ["H", "2i", 0.0331, 0.3484, 0.8753], ["H", "2i", 0.1682, 0.6058, 0.9338], ["H", "2i", 0.2187, 0.3548, 0.1609], ["H", "2i", 0.2198, 0.3591, 0.5776], ["H", "2i", 0.2262, 0.113, 0.9018], ["H", "2i", 0.2303, 0.8781, 0.5835], ["H", "2i", 0.2707, 0.4763, 0.31], ["H", "2i", 0.2886, 0.1544, 0.3566], ["H", "2i", 0.3572, 0.5621, 0.1561], ["H", "2i", 0.359, 0.084, 0.222], ["H", "2i", 0.3634, 0.2678, 0.6393], ["H", "2i", 0.3977, 0.3369, 0.0753], ["O", "2i", 0.3956, 0.015, 0.6704], ["O", "2i", 0.4388, 0.4612, 0.7076], ["N", "2i", 0.019, 0.316, 0.5043], ["N", "2i", 0.2962, 0.3568, 0.6172], ["F", "2i", 0.2445, 0.8858, 0.1262]]}}, "measured": ["Measured at an unlisted temperature: a = 8.781 Å, b = 8.791 Å, c = 10.017 Å, α = 72.05°, β = 74.40° and γ = 75.38° (Zhai and Song, Zeitschrift für Kristallographie - New Crystal Structures, 2017; COD 8106500). The relaxed volume is 6.5% smaller. In the measured cell, the relaxed fractional coordinates put every atom but H within 0.19 Å of its measured place, and every H within 0.38 Å. A measured place of H is often rough, above all where it was found with X-rays, which hardly see H and put it too near the atom that it is bonded to."], "notes_on_the_results": {"notes": ["DFT reaches this structure both by itself and after a learned potential has taken the relaxation's first steps. No distortion of lower symmetry was looked for, except any that an order of spins or orbitals brings, so the crystal may be unstable against one.", "Its volume ends 7% smaller than in the measured structure from which it began. The calculation leaves out thermal and zero-point expansion.", "The strongest bonds, judged by their lengths, form separate C₁₆H₁₃O₂N₂F groups, and the shortest contact between those is H–O at 1.91 Å. Between atoms other than H it is O–N at 2.75 Å.", "The NH₄F in the mixture lies 11 meV per atom below a measured form, which is in space group P6_3mc (COD 2107259).", "No moments survive from a start with parallel spins.", "The band gap is indirect, from the zone-boundary point k = (0, 0.5, 0.5) to a point near k = (0.34, 0.2, 0.26). The least direct gap lies at the zone-boundary point k = (0, 0.5, 0.5). Here k is in the reciprocal axes of the conventional cell."]}, "run_times": {"relaxation_and_ground_state": ["The learned potential PET-MAD, first guess at the structure, which DFT may not use (68 atoms): 44 s on 4 vCPUs (AMD EPYC).", "r²SCAN+rVV10 single point, 2 runs (68 atoms, 18 k-points, spin-polarised): 17 to 18 s each on 16 vCPUs (AMD EPYC).", "r²SCAN+rVV10 relaxation, 4 runs (68 atoms): from 11 s (18 k-points, 2 steps) to 39 s (18 k-points, 15 steps) on 16 vCPUs (AMD EPYC), summing to 1.8 min.", "r²SCAN+rVV10 single point with band energies, 3 runs (68 atoms, 18 k-points): from 15 s (bands at 30 k-points) to 27 s (bands at 97 k-points) on 16 vCPUs (AMD EPYC), summing to 58 s.", "Together these used 57 vCPU-minutes."]}}